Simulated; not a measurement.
{"formula": "Ni2Fe3P6TeO24", "space_group": "R3", "property": "magnetic ground state among collinear orders", "method": {"name": "r²SCAN+U (U = 2.4 eV on Ni and 2.5 eV on Fe)", "program": "dft", "known_error": "On oxides and halides with a U in our tests, it told rightly whether a magnet has a net moment or is an antiferromagnet in 158 of 184, missed measured ordered moments by 0.3 μB on average, and gave an order to 10 of 11 that really have none. Its competing phases and elements may have used any of our builds. Put on one zero, their energies agreed within 0.13 meV per atom in nine of ten, but about one magnetic run in fifty ended in another state."}, "notes": ["The moments are spins alone, and a site's is that within a sphere whose radius is about 0.4 of its atom's shortest bond.", "A label such as Ni1 counts that element's sites, in the structure's order.", "The values with spin–orbit coupling rest on a further run, with no atom moved and the spins started along c. All the others leave it out.", "In our tests on oxides, the gap in r²SCAN with a U missed measured ones by 0.5 eV on average, and was about as often too wide as too narrow."], "caution": "Some of these results are doubtful; see the notes after them.", "structure": {"cell": {"a": 8.622, "c": 20.339}, "sites": [["Ni", "3a", 0, 0, -0.0013], ["Ni", "3a", 0, 0, 0.495], ["Fe", "3a", 0, 0, 0.1392], ["Fe", "3a", 0, 0, 0.3494], ["Fe", "3a", 0, 0, 0.6409], ["P", "9b", 0.0054, 0.7066, 0.2435], ["P", "9b", 0.0287, 0.359, 0.4117], ["Te", "3a", 0, 0, 0.8489], ["O", "9b", -0.0022, 0.2223, 0.8136], ["O", "9b", 0.002, 0.8015, 0.3051], ["O", "9b", -0.0012, 0.1692, 0.4195], ["O", "9b", 0.017, 0.8386, 0.9185], ["O", "9b", 0.1336, 0.6686, 0.8481], ["O", "9b", 0.1532, 0.4664, 0.3569], ["O", "9b", 0.1631, 0.6724, 0.2374], ["O", "9b", 0.1706, 0.4844, 0.7349]], "relaxed_in": "r²SCAN+U (U = 2.4 eV on Ni and 2.5 eV on Fe)", "starting_structure": "a calculated one from the Materials Project"}, "values": {"magnetic_order": "ferrimagnetic", "kind_of_order_is_decided_in_this_method": false, "net_moment_μB_per_formula_unit": 0.0, "site_moments_μB": {"Ni1": 1.75, "Ni2": 1.76, "Fe1": 4.01, "Fe2": -4.02, "Fe3": -4.03, "Te": 0.12, "O1": 0.14, "O2": -0.06, "O4": 0.06, "O5": 0.08, "O6": -0.07, "O7": -0.03, "O8": 0.08}, "with_spin_orbit": {"sizes_of_spin_moments_μB": {"Ni": 1.76, "Fe": 4.02}}, "without_it_on_the_same_k_points": {"sizes_of_spin_moments_μB": {"Ni": 1.76, "Fe": 4.02}}, "list_of_orders": [{"order": "spins opposed in none of the Fe1–Ni1 pairs at 2.86 Å, none of the Fe2–Ni2 pairs at 2.96 Å, none of the Fe3–Ni2 pairs at 2.97 Å, all of the Fe1–Fe2 pairs at 4.28 Å and all of the Fe2–Ni1 pairs at 4.99 Å", "energy_meV_per_magnetic_atom": -8.5}, {"order": "the ground state's order (spins opposed in none of the Fe1–Ni1 pairs at 2.86 Å, all of the Fe2–Ni2 pairs at 2.96 Å, all of the Fe3–Ni2 pairs at 2.97 Å, all of the Fe1–Fe2 pairs at 4.28 Å and all of the Fe2–Ni1 pairs at 4.99 Å)", "energy_meV_per_magnetic_atom": -8.4}, {"order": "spins opposed in all of the Fe1–Ni1 pairs at 2.86 Å, none of the Fe2–Ni2 pairs at 2.96 Å, none of the Fe3–Ni2 pairs at 2.97 Å, all of the Fe1–Fe2 pairs at 4.28 Å and none of the Fe2–Ni1 pairs at 4.99 Å", "energy_meV_per_magnetic_atom": -8.0}, {"order": "parallel spins", "energy_meV_per_magnetic_atom": 0}, {"order": "Fe opposed to Ni (spins opposed in all of the Fe1–Ni1 pairs at 2.86 Å, all of the Fe2–Ni2 pairs at 2.96 Å, all of the Fe3–Ni2 pairs at 2.97 Å, none of the Fe1–Fe2 pairs at 4.28 Å and all of the Fe2–Ni1 pairs at 4.99 Å)", "energy_meV_per_magnetic_atom": 0.8}]}, "ground_state": {"method": "r²SCAN+U", "program": "dft", "energy_above_hull_meV_per_atom": 48}, "notes_on_the_results": {"notes": ["By their coarse meshes of k-points, the list's energies can be several meV off.", "The magnetic order is undecided, since the lowest states are too close to rank with confidence. One of them has a net moment of 4.0 μB per formula unit, and the values are for another. Spins are parallel out to 2.86 Å, and opposed in all of the Fe2–Ni2 pairs at 2.96 Å and in all of the Fe3–Ni2 pairs at 2.97 Å.", "This is the lowest state found from 42 collinear starts. The list's distances and energies, per Ni or Fe atom, are from rougher runs with fewer k-points, on the structure relaxed from parallel spins. With the full k-points, and relaxed only where that promised a gain, this state lies 8.4 meV per Ni or Fe atom below parallel spins. Relaxing this order promised next to no gain, so its structure is the one to which the parallel start relaxed. The order that is lowest in the list has no final run to set against this one, so the pattern of the opposed spins is in doubt. The list leaves out further states, from −7.7 up.", "A run that starts from free atoms' orbitals, with high parallel spins, ends instead in another insulating state. That lies 2 meV per atom above the lowest state that a search of the orbitals finds, with both on a starting guess that a learned potential had relaxed and DFT hadn't."]}}